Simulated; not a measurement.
{"formula": "Mg7Bi", "space_group": "P-6m2", "property": "Bader charges", "method": {"name": "r²SCAN, with Bader's analysis of the density", "program": "our DFT code", "known_error": "In our tests on over 100 crystals, our DFT code's and VASP's mean charges of an element differed by 0.01 e in the median, and by about 0.3 e at most, in perchlorates, where our DFT code's match a calculation with all the electrons."}, "notes": ["A Bader charge is not an oxidation state: in a salt it's usually smaller, and in an alloy it also counts how the atoms share the space.", "Our own script averages the atoms' charges, and gives any maximum of the density on a bond between two like atoms of a non-metal or metalloid to those atoms.", "Electrons between the atoms, as in an electride, count as an atom's unless the density has a maximum there.", "The values leave out spin–orbit coupling."], "caution": "Some of these results are doubtful; see the notes after them.", "structure": {"cell": {"a": 6.429, "c": 5.224}, "sites": [["Mg", "1a", 0, 0, 0], ["Mg", "3j", 0.5053, 0.4947, 0], ["Mg", "3k", 0.8342, 0.1658, 0.5], ["Bi", "1d", "1/3", "2/3", 0.5]], "relaxed_in": "r²SCAN", "starting_structure": "a calculated one from the Materials Project"}, "values": {"mean_charges_e": {"Mg": null, "Bi": -2.6}, "mean_basin_volumes_Å3": {"Mg": 14.5, "Bi": 53.2}, "electrons_outside_the_atoms_per_formula_unit": null}, "ground_state": {"method": "r²SCAN", "program": "our DFT code", "energy_above_hull_meV_per_atom": 67, "magnetic_order": "none"}, "notes_on_the_results": {"notes": ["The density has maxima away from the nuclei, whose 3.16 electrons per formula unit belong to no atom.", "Some are so faint that a small change of the density could remove them. Mg has +0.82 e with them and about +0.37 without, so its charge is not settled.", "The basins leave out 17% of the cell, where the density is under 0.001 electrons per bohr³ or belongs to no atom."]}, "run_times": {"this_property": ["Our DFT code, r²SCAN single point with Bader charges (8 atoms, 640 k-points): 31 s on 4 vCPUs (AMD EPYC)."]}}